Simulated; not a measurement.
{"fragment": "Si(CH3)(N(C(CH3)(NCH3))(CH3))", "formula": "SiC5H12N2", "face": "Cu(111)", "about": "Part of a network of reactions for the thermal atomic layer deposition of Cu on itself. The slab was cut from the crystal at rev-vdW-DF2's lattice (a = 3.608 Å), and is 6.2 Å thick, with its lowest 50% of atoms held. In rev-vdW-DF2's tests of this slab with Cl, CO and an adatom, a finer k-mesh than the energies' moved an energy of adsorption by up to 0.02 eV (1.4%), a wider cell (where the site was the same) by 0.03 eV (2.2%), and more held layers by 0.04 eV (3.0%), where the percentages are of those energies' mean size.", "method": "Plane-wave PAW DFT. rev-vdW-DF2 made the structures and vibrations, from starts that learned potentials proposed, and r²SCAN+rVV10, optB88-vdW and RPBE are single points on those structures. optB88-vdW is close kin to rev-vdW-DF2, so their agreement shows little, and RPBE has no dispersion, so it binds large fragments too weakly. A star marks what is adsorbed. Each fragment is alone in its cell on a clean face, where a film that grows is crowded and rough. Energies are electronic, with no zero-point energy unless they say so. The slab is Cu64, with its lowest 32 atoms held, in a cell of 0.90 nm² by 25 Å, with a dipole correction. Its k-mesh is 2×2 shifted for structures and 4×4 shifted for energies, which are extrapolated from a Gaussian smearing of 0.2 eV. Each energy had a search for lower electronic states. rev-vdW-DF2's also tested for a magnet, and the other methods have spin only where it found one. Free molecules and solids were relaxed in rev-vdW-DF2 too, in cells and meshes of their own, and each method has one cutoff for them and the slab. Atoms count as bonded within 1.22 times the sum of their covalent radii plus 0.1 Å, and hollows of different stacking aren't told apart. Wavenumbers are with the slab held still, so by the reduced mass the stretch of a bond to one of its atoms is too low, by up to about half where that atom is much the lighter.", "search": "The learned potential PET-MAD relaxed 112 starts, which were made by docking it at random sites. It then tried 96 changes to the lowest. Another learned potential relaxed 144 more starts. DFT relaxed 5 of the proposed structures.", "known_errors": ["Against 9 binding energies of H, O and small molecules on Ru, Rh and Ir, derived from measurements, the mean absolute error was 0.33 eV (29% of the mean size) in rev-vdW-DF2, 0.49 (43%) in r²SCAN+rVV10, 0.33 (29%) in optB88-vdW and 0.29 (25%) in RPBE. In rev-vdW-DF2, all of them were too strong. RPBE's error is mostly that of NH₃ and two alkanes, which it binds too weakly or not at all. In rev-vdW-DF2, 7 differences between them of over 0.2 eV (0.61 on average) were 25% off, and 100% had the right sign. So rev-vdW-DF2 missed our pass mark (0.2 eV and 25%, with differences under 50% off and 85% right in sign). Trends between faces are barely tested. No measured case had a halogen, a precursor or a large ligand, or was on Mo or a compound.", "A random 75 early fragments were searched again, about three times as hard and from another seed. In rev-vdW-DF2 that found a state over 0.1 eV lower (3% of a mean formation energy) in 6 of them, by at most 0.8 eV. The larger ones among them had had about 50 to 65 starts on PET-MAD, where later ones have 112."], "first_starts_that_became_something_else_on_PET-MAD": {"[CH3][N]1[C]2([CH3])[N]([CH3])[Si]12[CH3]*": 10}, "formation_energy_eV": {"reaction": "5 CH4(g) + 2 NH3(g) + SiH4(g) → Si(CH3)(N(C(CH3)(NCH3))(CH3))* + 9 H2(g)", "rev-vdW-DF2": 3.54, "r²SCAN+rVV10": 3.83, "optB88-vdW": 3.42, "RPBE": 6.17, "range": "2.75 eV, 65% of their mean size (0.41 eV without RPBE)", "signs": "agree"}, "in_rev-vdW-DF2": {"bonded": "N to 1 Cu; Si to 3 Cu", "bonds_to_the_slab_Å": {"N5–Cu(s)": [2.07], "Si16–Cu(s)": [2.26, 2.32, 2.54]}, "own_bonds_Å": {"C1–N5": 1.46, "N5–C6": 1.32, "C6–C7": 1.51, "C6–N11": 1.37, "N11–C12": 1.47, "N11–Si16": 1.84, "Si16–C17": 1.89}, "bader_charge_e": 0.15, "bader_charges_e": {"C1": 0.32, "N5": -1.12, "C6": 1.01, "C7": 0.01, "N11": -1.4, "C12": 0.32, "Si16": 1.52, "C17": -0.69}, "work_function_eV": {"clean": 5.02, "with_it": 3.45}, "d_band_centre_of_the_bonded_atoms_when_clean_eV": -2.44, "largest_move_of_a_slab_atom_Å": 0.27, "wavenumbers_cm-1": "39 50 53 74 83 114 121 144 154 172 184 215 227 235 243 310 339 398 415 520 531 639 663 689 771 817 956 998 1023 1073 1085 1105 1119 1158 1203 1328 1354 1374 1385 1392 1404 1411 1420 1429 1438 1446 1457 1525 2859 2905 2917 2935 2950 2966 2968 2992 2996 3003 3021 3071", "poses_and_their_eV_above_it_on_the_structures_mesh": [["N to 1 Cu; Si to 3 Cu", 0.0], ["N to 1 Cu; Si to 3 Cu", 0.02], ["N to 1 Cu (×2); Si to 3 Cu", 0.28]], "structure_Å": "C1 0.00 0.00 2.91; H2 0.96 0.37 2.50; H3 0.09 -0.05 4.00; H4 -0.77 0.75 2.64; N5 -0.27 -1.31 2.32; C6 -1.09 -2.12 2.95; C7 -2.06 -1.64 4.00; H8 -1.81 -2.04 5.00; H9 -2.08 -0.54 4.05; H10 -3.07 -1.98 3.75; N11 -1.13 -3.45 2.63; C12 -2.13 -4.32 3.24; H13 -1.97 -5.35 2.88; H14 -2.06 -4.32 4.34; H15 -3.15 -4.04 2.94; Si16 0.28 -4.32 1.81; C17 1.24 -4.86 3.35; H18 1.58 -3.97 3.91; H19 2.13 -5.45 3.05; H20 0.62 -5.48 4.01; Cu(s) 0.01 -1.39 0.27; Cu(s) -0.04 -5.81 0.07; Cu(s) -1.33 -3.61 -0.02; Cu(s) 1.34 -3.54 -0.03"}, "run_times": ["a search for a fragment's poses with the learned potential PET-MAD (84 atoms): 832 s on 16 vCPUs (AMD EPYC).", "relaxations with a learned potential, and not DFT (84 atoms): 40 s on one shared H100.", "rev-vdW-DF2 relaxation of a slab, 6 runs (64 to 84 atoms): 33 to 785 s each on 16 vCPUs (AMD EPYC, Intel Xeon).", "rev-vdW-DF2 single point on a slab, with a search for lower electronic states, 3 runs (64 to 84 atoms): 22 to 741 s each on 16 vCPUs (AMD EPYC).", "r²SCAN+rVV10 single point on a slab, with a search for lower electronic states, 2 runs (64 to 84 atoms): 210 to 221 s each on 16 vCPUs (AMD EPYC).", "optB88-vdW single point on a slab, with a search for lower electronic states, 2 runs (64 to 84 atoms): 73 to 108 s each on 16 vCPUs (AMD EPYC, Intel Xeon).", "RPBE single point on a slab, with a search for lower electronic states, 2 runs (64 to 84 atoms): 50 to 77 s each on 16 vCPUs (AMD EPYC).", "rev-vdW-DF2 force constants of an adsorbate by finite differences in the DFT code, 4 runs (84 atoms): 374 to 980 s each on 16 vCPUs (AMD EPYC, Intel Xeon)."]}